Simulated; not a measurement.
{"formula": "Y6Ni2Ge", "space_group": "Immm", "property": "electric field gradients and quadrupole couplings", "method": {"name": "r²SCAN", "program": "our DFT code", "known_error": "In our tests on 74 crystals, none a known magnet or with a U, 83 quadrupole couplings lay typically 10% from the measured ones, but small ones can be far off, and in four salts with nearly degenerate d orbitals Fe's Mössbauer splittings were mostly 1.6 to 3 times too large."}, "notes": ["The gradients are for atoms at rest. Vzz is the tensor's principal value of largest size. A coupling is the size of eQVzz/h, for the isotope's tabulated quadrupole moment Q (Stone, IAEA, INDC(NDS)-0833, 2021). A site's number counts its element's sites in the structure's order.", "The gradients are those of the magnetic state, whose order, uneven filling of the orbitals or slight distortion can give a site a gradient or an asymmetry that the structure's symmetry forbids. Where it makes a site's atoms differ, the largest is given. An NQR line leaves out the hyperfine field of that order, which would split it."], "caution": "Some of these results are doubtful; see the notes after them.", "structure": {"cell": {"a": 9.267, "b": 9.698, "c": 9.922}, "sites": [["Y", "8l", 0, 0.3058, 0.2325], ["Y", "8m", 0.1891, 0, 0.1712], ["Y", "8n", 0.2835, 0.3217, 0], ["Ni", "4g", 0, 0.1545, 0], ["Ni", "4i", 0, 0, 0.3804], ["Ge", "2b", 0, 0.5, 0.5], ["Ge", "2d", 0.5, 0, 0.5]], "relaxed_in": "r²SCAN", "starting_structure": "a guess, made by putting other elements into a known structure and scaling its cell"}, "values": {"sites": {"Y1": {"Vzz_1e21_V_per_m2": -4.18, "asymmetry": 0.88}, "Y2": {"Vzz_1e21_V_per_m2": -2.04, "asymmetry": 0.8}, "Y3": {"Vzz_1e21_V_per_m2": -9.98, "asymmetry": 0.4}, "Ni1": {"Vzz_1e21_V_per_m2": 5.57, "asymmetry": 0.76, "isotope": "61Ni", "quadrupole_coupling_size_MHz": 21.8, "highest_NQR_line_MHz": 11.9}, "Ni2": {"Vzz_1e21_V_per_m2": -5.49, "asymmetry": 0.5, "isotope": "61Ni", "quadrupole_coupling_size_MHz": 21.5, "highest_NQR_line_MHz": 11.2}, "Ge1": {"Vzz_1e21_V_per_m2": 3.51, "asymmetry": 0.74, "Vzz_axis": "along b", "isotope": "73Ge", "quadrupole_coupling_size_MHz": 16.6, "highest_NQR_line_MHz": 2.64}, "Ge2": {"Vzz_1e21_V_per_m2": 1.54, "asymmetry": 0.81, "Vzz_axis": "along a", "isotope": "73Ge", "quadrupole_coupling_size_MHz": 7.32, "highest_NQR_line_MHz": 1.15}}}, "ground_state": {"method": "r²SCAN", "program": "our DFT code", "energy_above_hull_meV_per_atom": 65, "magnetic_order": "ferromagnetic", "kind_of_order_is_decided_in_this_method": false}, "notes_on_the_results": {"notes": ["By Löwdin's projections, Ge1's p orbital along the axis of Vzz holds 1.10 electrons, and the two across it 1.13 each on average; Ge2's p orbital along the axis of Vzz holds 1.07 electrons, and the two across it 1.09 each on average. These counts move charge from anions to cations, so they compare only between sites with like neighbours, and to about 0.03 electron. In our tests an imbalance of under 0.2 electron followed the gradient poorly.", "The gradient at Ni1 and Ni2 is less sure than the known error says. In our repeats of gradients over 0.3 × 10²¹ V/m² that passed our other checks, our DFT code's and VASP's sizes differed by over a quarter at 17 of 48 sites of Ni and 12 of 44 of Ir, against 4% of all others.", "At Y1, Y2, Y3, Ni1 and Ni2, a coarser mesh of k-points may change the gradient by up to a quarter, or by 0.04 × 10²¹ V/m² where it is small.", "Where the asymmetry is near 1, Vzz's sign and axis say little.", "The remaining notes are on the crystal's structure and ground state.", "The magnetic order is undecided, since the lowest states are too close to rank with confidence. DFT often gives a metal weak moments that the real one lacks, so this one's may not be real."]}, "run_times": {"this_property": ["Our DFT code, r²SCAN single point with electric field gradients, 2 runs (18 atoms, spin-polarised): 74 s (6×6×6 k-mesh) and 6.3 min (500 k-points) on 16 vCPUs.", "Our DFT code, r²SCAN single point (18 atoms, 6×6×6 k-mesh, spin-polarised): 2.6 min on 16 vCPUs (Intel Xeon).", "Together these used 2.7 vCPU-hours."]}}